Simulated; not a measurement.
{"formula": "Rb2UBr6", "space_group": "P2_1/c", "property": "magnetic ground state among collinear orders", "method": {"name": "r²SCAN+U (U = 1 eV on uranium)", "program": "dft", "known_error": "On oxides and halides of Ce and uranium we have tested it on only two measured magnets, which are too few to give its error."}, "notes": ["The moments are spins alone, and a site's is that within a sphere whose radius is about 0.4 of its atom's shortest bond.", "The values with spin–orbit coupling rest on a further run, with no atom moved and the spins started along c. All the others leave it out.", "The moments on uranium are the spins alone, without the orbital moment, which opposes the spin and is usually as large or larger. The real moments on uranium, and their order, may be quite different, or they may vanish.", "In our tests on UO₂, CeO₂ and CeF₃, the gap in r²SCAN+U was about 1 to 3 eV too narrow (against the measured gaps in Chen and Kaltsoyannis, J. Phys. Chem. C 126, 11426, 2022; Lukens et al., Chemical Science, 2023; and Itoh et al., Journal of Luminescence, 2009).", "With spin–orbit coupling a gap in r²SCAN+U is usually too narrow, so it needn't be nearer the real one than the gap without."], "caution": "Some of these results are doubtful; see the notes after them.", "values": {"magnetic_order": "ferromagnetic", "kind_of_order_is_decided_in_this_method": false, "net_moment_μB_per_formula_unit": 2.0, "magnetisation_T": 0.067, "site_moments_μB": {"U": 1.96}, "with_spin_orbit": {"sizes_of_spin_moments_μB": {"U": 1.84}, "net_spin_moment_μB_per_formula_unit": 1.9}, "without_it_on_the_same_k_points": {"sizes_of_spin_moments_μB": {"U": 1.96}, "net_spin_moment_μB_per_formula_unit": 2.0}}, "structure": {"cell": {"a": 7.67, "b": 8.378, "c": 13.167, "beta": 124.2}, "sites": [["Rb", "4e", 0.2733, 0.0748, 0.7467], ["U", "2a", 0, 0, 0], ["Br", "4e", 0.1754, 0.0162, 0.2506], ["Br", "4e", 0.2213, 0.7169, 0.0352], ["Br", "4e", 0.3371, 0.1844, 0.0388]], "relaxed_in": "r²SCAN+U (U = 1 eV on uranium)", "starting_structure": "a calculated one from the Materials Project"}, "ground_state": {"method": "r²SCAN+U", "program": "dft", "energy_above_hull_meV_per_atom": 0}, "notes_on_the_results": {"notes": ["The crystal's relaxation moved far from the starting structure.", "The crystal's relaxation began in space group P4/mnc with 18 atoms in the primitive cell, and didn't keep that symmetry.", "The magnetic order is undecided, since the lowest states are too close to rank with confidence. One of them has opposed spins and no net moment, and the values are for another. The spins lie 7.7 Å or more apart and hardly couple, so they would be paramagnetic at all but the lowest temperatures.", "This is the lowest state found from seven collinear starts. The gap depends on the order: in r²SCAN+U and on the same k-points, another state, with opposed spins and no net moment, has a gap that is 0.07 eV wider.", "The electrons with a U may settle in several states, and this is the lowest that a search found in this cell. The orbitals with a U have less symmetry than the starting structure, and the atoms were free to follow. An order of f orbitals can distort a crystal far more here than it really does."]}}